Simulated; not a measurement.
{"property": "capture of carriers at a defect's level", "host": "wurtzite ZnO", "formula": "ZnO", "space_group": "P6_3mc", "defect": "Li on a site of Zn", "symbol": "Li_Zn", "level": "(0/-1)", "series": ["Capture at the levels of Li_Zn in wurtzite ZnO", "Capture at the (0/-1) level of Li_Zn in wurtzite ZnO, alone and with a neighbouring defect", "Capture at the (0/-1) level of defects on a site of Zn in wurtzite ZnO", "Capture at the (0/-1) level of Li on a cation's site, in several hosts"], "method": "Every value is calculated by DFT, and not measured, in our plane-wave PAW DFT code. Each is under its method's name: the screened hybrid HSE06; DD-r²SCAN, which is r²SCAN with a share of 1/ε∞ = 0.229 of unscreened exact exchange; the middle-range hybrid HISS; or plain r²SCAN, whose gap is too narrow. The cell has 140 sites, on r²SCAN's lattice, with one mean-value k-point and smooth cutoffs centred on 510 eV (HSE06 and HISS) and 540 eV (DD-r²SCAN and r²SCAN). Each charge's start came from a search of many sites, shapes and spins in r²SCAN and HSE06, on an earlier build. HSE06 relaxed those starts. To find two states that a downhill path joins, one charge's structure is then given the other charge and relaxed. Each method relaxed both states at those spins, and followed each along the line through the minima, with closed shells kept unpolarised. Lower electronic states were searched for at both minima's structures, and not at the other points. The points take a looser SCF tolerance than the default, which moved a test's energy by under 0.2 meV. Where the carrier leaves its orbital on the defect, the difference of the two curves is extended as a straight line. Levels have Kumagai and Oba's correction (Phys. Rev. B 89, 195205), and count from that method's own band edges. The ions beyond the cell are added, as a second vibration that a point charge displaces, to the relaxation energies, Huang–Rhys factors, light, barriers and cross-sections. Cross-sections follow Alkauskas, Yan and Van de Walle (Phys. Rev. B 90, 075202), on each method's anharmonic curves. All take HSE06's electron–phonon coupling with the bands within 26 meV of the edge, uncorrected for the cell's charge, and a point charge's Sommerfeld factor at HSE06's harmonic mean mass. That analysis is by our own code. There is no spin–orbit coupling, dispersion term, vibrational entropy or narrowing of the gap by vibrations.", "lab_check": {"result": "This kind missed most of the marks that were set before it was compared with measurements. Only its levels passed. The figures are HSE06's, mostly for Si, Ge and GaN, and no gate oxide or silicon nitride was checked.", "levels": "Passed in HSE06 and DD-r²SCAN, and missed in the other two. 55 of 57 were found, and missed by 0.13 eV on average (10% of the gap), and by up to 0.67. DD-r²SCAN's missed by 0.13, HISS's by 0.18 and r²SCAN's by 0.28. Differences within a host missed by 0.14 eV, which is 90% of their mean size, though those over 0.2 eV had the right sign in 93% of pairs. The only three in oxides (Ga₂O₃ and ZnO) were all about 0.4 eV too shallow (34 to 71% of their depth). HSE06's gaps of GaN and AlN are 8% too narrow, and the other hybrids' 5 to 16% too wide. Oxides' gaps may be further off.", "relaxation_energies": "Missed. 20 were too large by 0.17 eV on average (53% of the measured mean), as an offset and not a factor, and the other hybrids' were larger still. In GaN about 0.07 eV of that comes from how the measured ones are defined. Changes within a host were good to 28%, and those over 0.1 eV had the right sign in 96% of pairs. Ten phonon energies were 37% too low, largely as they leave out the ions beyond the cell.", "light": "Missed. All 16 energies were too low, by 0.45 eV on average (17%; DD-r²SCAN's missed by 12% and HISS's by 11%) and by up to 1.3 in ZnO, though changes over 0.2 eV within a host all had the right sign. Ten widths in GaN were within 11% on average, but their order was unreliable.", "cross_sections": "Missed badly. 30 of 44 got a value. The 16 that release under three times their relaxation energy were off by a median factor of 10, and by up to 10⁵. The other 14 were off by a median factor of about 6,000, and by up to 10¹⁰ or more, nearly all too low, as were all 7 at attractive centres.", "barriers": "Missed. The cross-sections' own had a value for only 11, which missed by 0.02 eV on average, or as much as their size. Of the 16 classical barriers on the curves, 8 were under 0.1 eV, and the rest were 0.12 to 2.3 eV. So a high barrier or a small cross-section here doesn't show that the real capture is slow."}, "known_error": "A random sample, of 69 levels of 25 defects, was repeated in HSE06 in a cell about twice as large, at one k-point. In gaps over 2 eV the levels moved by 0.3% of the gap on average, the relaxation energies by 1.5% of their mean and the barriers by 5% of theirs. In narrower gaps those were 1.3%, 7% and 27%, the last mostly in a few cases. Cross-sections typically moved under twofold, but at worst by over 10⁵ (in Ge). By the later, fuller set of those repeats, about one in nine distances between the minima, and one in seven Huang–Rhys factors, moved by 10% or more. Searching 26 crossings in all coordinates changed their barriers by about 20% of their mean, and lowered 5 by over 0.1 eV. In a small cell, VASP's HSE06 repeated 172 sums of the two relaxation energies to 0.3% of their mean in the wider gaps, and to 0.5% in the narrower. In one more it ended in another electronic state, and was 55% higher. A barrier that rests on an extended curve is rough. Searching 61 defects again, with three times the random moves, found a lower state at 7 of their 183 stable charges (4%).", "definitions": "Q is the mass-weighted distance along the straight line from the higher charge's minimum (x = 0) to the lower's (x = 1). A charge's relaxation energy is its energy at the other's structure above its own minimum. Its phonon energy is from the cell's curvature along Q about that minimum, and its Huang–Rhys factor counts the phonons in its relaxation. A barrier on the curves is the least classical energy at which the two states meet, with the carrier at its band's edge. Tunnelling or a crossing off the line can make a real activation energy far lower, and a repulsive centre's field adds to it. Marcus's is (released − λ)²/4λ, for the mean relaxation energy λ, where the two are within twofold. A capture is inverted if it releases more than the final charge's relaxation energy. Light's energies are vertical ones, between the level and that band's edge. They're given where they lie in the gap and both charges keep the carrier on the defect, and don't show that it glows. A width is at half height, for a Gaussian. It takes one vibration along the line for all those in the cell, and so is narrower than they would give wherever soft and stiff ones both take part. A cross-section is for direct capture by many phonons alone, into one final structure, and is the coefficient over √(3kT/m), with the density-of-states mass. It leaves out capture through excited or hydrogen-like states, other vibrations, Auger capture and light, so a real one can be far larger. The carrier is taken to be in its band, though many oxides trap holes by themselves. A host's atom between the sites, with an empty site beside it, has sometimes just swung aside by about 1 Å, with its bonds whole. A small v is a vacancy.", "notes_with_values_in_HSE06_unless_they_name_another_method": ["Some of these results are doubtful; see the notes after them."], "band_gap_eV": {"HSE06": 2.54, "DD-r²SCAN": 3.35, "HISS": 3.46, "r²SCAN": 1.26}, "level_above_valence_band_eV": {"HSE06": 0.15, "DD-r²SCAN": 0.65, "HISS": 0.66}, "distance_between_the_minima_u½Å": {"HSE06": 2.57, "DD-r²SCAN": 3.09, "HISS": 3.29}, "longest_move_of_an_atom_Å": {"HSE06": 0.31, "DD-r²SCAN": 0.36, "HISS": 0.38}, "part_of_each_relaxation_energy_from_ions_beyond_the_cell_eV": 0.21, "states": [{"charge": 0, "net_spin_μB": 1, "structure_in_HSE06": "One Li lies 0.31 Å from a 4-fold site of Zn, with 3 O at 1.88 to 1.89 Å.", "relaxation_is_a_rough_one_from_an_extended_curve_in": "HSE06, DD-r²SCAN and HISS", "relaxation_energy_eV": {"HSE06": 0.44, "DD-r²SCAN": 0.87, "HISS": 1.02}, "phonon_energy_meV": {"HSE06": 20, "DD-r²SCAN": 24, "HISS": 26}, "Huang_Rhys_factor": {"HSE06": 14.0, "DD-r²SCAN": 30.0, "HISS": 35.0}}, {"charge": -1, "net_spin_μB": 0, "structure_in_HSE06": "One Li lies on a 4-fold site of Zn, with 4 O at 1.97 to 1.98 Å.", "relaxation_energy_eV": {"HSE06": 0.96, "DD-r²SCAN": 1.19, "HISS": 1.33}, "phonon_energy_meV": {"HSE06": 35, "DD-r²SCAN": 34, "HISS": 34}, "Huang_Rhys_factor": {"HSE06": 24.0, "DD-r²SCAN": 32.0, "HISS": 36.0}}], "electron_capture": {"reaction": "Li_Zn(0) + e⁻ → Li_Zn(-1)", "centre": "neutral", "energy_released_eV": {"HSE06": 2.4, "DD-r²SCAN": 2.7, "HISS": 2.8}, "Marcus's_barrier_eV": {"DD-r²SCAN": 0.67, "HISS": 0.56}, "emitted_light_eV": {"HSE06": 1.44, "DD-r²SCAN": 1.51, "HISS": 1.47}, "its_width_at_0_K_eV": {"HSE06": 0.49, "DD-r²SCAN": 0.49, "HISS": 0.5}, "direct_multiphonon_cross_section_at_300_K_cm²": {"HSE06": 2.8e-21, "DD-r²SCAN": 7.5e-22, "HISS": 1.7e-21}, "its_range_among_the_hybrids_in_decades": 0.6, "in_HSE06": {"coupling_eV_per_u½Å": 0.01, "coupling_taken_at": "Li_Zn(0)", "Sommerfeld_factor_at_300_K": 1.0, "coefficient_at_300_K_cm³_per_s": 6.5e-14, "cross_section_cm²": {"150 K": 5.9e-23, "450 K": 3.5e-20}, "its_activation_energy_near_300_K_eV": 0.17}}, "hole_capture": {"reaction": "Li_Zn(-1) + h⁺ → Li_Zn(0)", "centre": "attractive", "energy_released_eV": {"HSE06": 0.15, "DD-r²SCAN": 0.65, "HISS": 0.66}, "barrier_rests_on_an_extended_curve_in": "HSE06, DD-r²SCAN and HISS", "barrier_on_the_curves_eV": {"HSE06": 0.06, "DD-r²SCAN": 0.02, "HISS": 0.05}, "Marcus's_barrier_eV": {"DD-r²SCAN": 0.04, "HISS": 0.06}, "absorbed_light_that_frees_the_carrier_eV": {"HSE06": 1.1, "DD-r²SCAN": 1.84, "HISS": 1.99}, "doubts_on_the_cross_section": "A value over 2.5e-14 cm² passes what s-wave scattering allows at 300 K, so it only shows that the capture is very fast.", "direct_multiphonon_cross_section_at_300_K_cm²": {"HSE06": 3.4e-13, "DD-r²SCAN": 1.5e-12, "HISS": 6e-13}, "its_range_among_the_hybrids_in_decades": 0.6, "in_HSE06": {"coupling_eV_per_u½Å": 0.079, "coupling_taken_at": "Li_Zn(0)", "Sommerfeld_factor_at_300_K": 15.0, "coefficient_at_300_K_cm³_per_s": 3e-06, "cross_section_cm²": {"150 K": 4.1e-13, "450 K": 3.1e-13}, "its_activation_energy_near_300_K_eV": 0.0}}, "agreement_between_methods": {"the_level_lies": {"in the gap's lower half": "HSE06, DD-r²SCAN and HISS"}, "the_lower_barrier_on_the_curves_is": {"the hole's": "HSE06, DD-r²SCAN and HISS"}, "the_electron's_capture_is": {"inverted": "HSE06, DD-r²SCAN and HISS"}, "the_hole's_capture_is": {"not inverted": "HSE06, DD-r²SCAN and HISS"}, "range_of_λ_among_the_hybrids_as_percent_of_its_mean": 49}, "atoms_in_HSE06": {"orbital_that_takes_the_carrier": "By Löwdin's projections at x = 0.5 and one k-point, which can make like atoms differ, it has 38% on O4 (mostly p), and 12% on the half of the atoms that is furthest from the defect.", "bonds_and_near_distances_that_change_most_Å_from_0_to_-1": ["O4–Li1 2.495 → 1.973", "O1–Li1 1.879 → 1.974", "O2–Li1 1.880 → 1.973", "O3–Li1 1.888 → 1.981", "Zn1–O4 2.020 → 1.934", "O4–Zn2 2.010 → 1.926"], "columns": "atom | place at x = 0, in Å from the defect's middle | move to x = 1, in Å | moments at x = 0 and 1, in μB | Bader charges likewise", "nearest_atoms": ["Li1 | 0.00 0.00 0.00 | 0.25 -0.15 -0.09 | 0.01 0.00 | 0.89 0.89", "O1 | -1.36 -1.08 -0.72 | -0.01 0.00 0.00 | 0.01 0.00 | -1.35 -1.34", "O2 | 0.25 1.72 -0.72 | 0.00 0.01 0.00 | 0.01 0.00 | -1.34 -1.34", "O3 | 0.26 -0.15 1.86 | -0.01 0.00 0.02 | 0.02 0.00 | -1.34 -1.34", "O4 | 2.04 -1.18 -0.80 | -0.17 0.10 0.08 | 0.73 0.00 | -0.85 -1.34", "Zn1 | 1.85 -1.07 -2.81 | 0.00 0.00 0.15 | 0.02 0.00 | 1.32 1.30", "Zn2 | 3.56 -0.08 -0.07 | -0.12 -0.07 -0.04 | 0.02 0.00 | 1.32 1.30"]}, "curves_in_HSE06": {"columns": "x | Q in u½Å | the cell's energy in eV above its own minimum, of Li_Zn(0) | of Li_Zn(-1). Brackets mark a point that the curve leaves out, as one charge's electrons are changing their state there or before it, and a dash one that wasn't obtained.", "points": ["-2.41 | -6.20 | 2.590 | (6.280)", "-1.77 | -4.55 | 1.394 | 4.480", "-1.18 | -3.03 | 0.604 | 2.975", "-0.81 | -2.09 | 0.277 | 2.157", "0.00 | 0.00 | 0.000 | 0.747", "0.25 | 0.64 | 0.017 | 0.442", "0.50 | 1.28 | 0.038 | 0.208", "0.75 | 1.93 | (-0.007) | 0.056", "1.00 | 2.57 | (-0.047) | 0.000", "1.40 | 3.60 | (0.141) | 0.188", "1.70 | 4.36 | (0.608) | 0.662", "1.95 | 5.02 | (1.414) | 1.477", "2.18 | 5.60 | (2.620) | 2.693"]}, "host_crystal": {"primitive_cell_Å": ["3.2354 0.0000 0.0000", "-1.6177 2.8020 0.0000", "0.0000 0.0000 5.2115"], "supercell_matrix": [[2, 4, -1], [1, -3, -1], [-4, -3, -1]], "nearest_image_Å": 12.4, "means_over_directions_in_r²SCAN": {"optical_permittivity": 4.36, "static_permittivity": 9.08, "mean_longitudinal_optical_phonon_meV": 70}, "masses_of_one_band_and_valley_in_HSE06": {"electron": {"density_of_states": 0.25, "harmonic_mean": 0.25}, "hole": {"density_of_states": 1.7, "harmonic_mean": 0.7}}}, "notes_on_the_results": {"notes_with_values_in_HSE06_unless_they_name_another_method": ["In r²SCAN a carrier spread over the cell on relaxing, so there are no values.", "This level was among the lab check's worse misses: in HSE06 its depth from the valence band was 0.35 eV (71%) too small and its emission peak was 0.66 eV (31%) too low."]}, "run_times": ["HSE06 relaxation and search for lower electronic states in our DFT code, 2 runs (140 atoms): 21 to 31 s each on one H200.", "HSE06 relaxation and search for lower electronic states in our DFT code (140 atoms): 22 s on one H100.", "HSE06 in our DFT code: both charges' relaxations, the points of both curves, and the searches for lower electronic states (140 atoms): 178 s on one H200.", "HSE06 relaxation of the perfect supercell, and band edges in the primitive cell, in our DFT code (140 atoms): 13 s on one H200.", "HSE06 electron–phonon couplings with the band edges in our DFT code (140 atoms): 75 s on one H200.", "DD-r²SCAN in our DFT code: both charges' relaxations, the points of both curves, and the searches for lower electronic states (140 atoms): 227 s on one H200.", "DD-r²SCAN relaxation of the perfect supercell, and band edges in the primitive cell, in our DFT code (140 atoms): 17 s on one H200.", "HISS in our DFT code: both charges' relaxations, the points of both curves, and the searches for lower electronic states (140 atoms): 238 s on one H200.", "HISS relaxation of the perfect supercell, and band edges in the primitive cell, in our DFT code (140 atoms): 26 s on one H200.", "r²SCAN in our DFT code: both charges' relaxations, the points of both curves, and the searches for lower electronic states (140 atoms): 331 s on 32 vCPUs (AMD EPYC).", "r²SCAN relaxation of the perfect supercell, and band edges in the primitive cell, in our DFT code (140 atoms): 12 s on 32 vCPUs (AMD EPYC)."]}